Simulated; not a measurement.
{"formula": "TaVPt2", "space_group": "P4/mmm", "property": "magnetic ground state among collinear orders", "method": {"name": "r²SCAN", "program": "dft", "known_error": "On metals of V to Ni other than oxides and halides in our tests, it told rightly whether a magnet has a net moment or is an antiferromagnet in 82 of 96, made strong magnets' net moments 14% too large on average, and gave moments to 13 of 22 that have no magnetic order. Its competing phases and elements may have used any of our builds. Put on one zero, their energies agreed within 0.13 meV per atom in nine of ten, but about one magnetic run in fifty ended in another state."}, "notes": ["The moments are spins alone, and a site's is that within a sphere whose radius is about 0.4 of its atom's shortest bond.", "The values with spin–orbit coupling rest on a further run, with no atom moved and the spins started along c. All the others leave it out.", "Plain r²SCAN's moments in the antiferromagnetic metals that we tested were about right where the measured ones are large, but 1 to 2 μB too high where those are about 2 μB or less. Plain r²SCAN also gives moments, small or large, to many metals that have no magnetic order."], "caution": "Some of these results are doubtful; see the notes after them.", "values": {"magnetic_order": "antiferromagnetic", "kind_of_order_is_decided_in_this_method": true, "net_moment_μB_per_formula_unit": 0.0, "site_moments_μB": {"V": [1.13, -1.13]}, "with_spin_orbit": {"sizes_of_spin_moments_μB": {"V": 1.16}}, "without_it_on_the_same_k_points": {"sizes_of_spin_moments_μB": {"V": 1.19}}, "list_of_orders": [{"order": "spins opposed in none of the V–V pairs at 3.87 Å and all at 4.02 Å (0.4 μB on V)", "energy_meV_per_magnetic_atom": -15.2}, {"order": "parallel spins (0.7 μB on only half of the V)", "energy_meV_per_magnetic_atom": -11.5}, {"order": "the ground state's order (spins opposed in all of the V–V pairs at 3.87 Å and all at 4.02 Å)", "energy_meV_per_magnetic_atom": -8.0}, {"order": "no moments", "energy_meV_per_magnetic_atom": 0}]}, "structure": {"cell": {"a": 3.886, "c": 4.018}, "sites": [["Ta", "1a", 0, 0, 0], ["V", "1c", 0.5, 0.5, 0], ["Pt", "2e", 0, 0.5, 0.5]], "relaxed_in": "r²SCAN", "starting_structure": "a calculated one from the Alexandria database"}, "ground_state": {"method": "r²SCAN", "program": "dft", "energy_above_hull_meV_per_atom": 19}, "notes_on_the_results": {"notes": ["By their coarse meshes of k-points, the list's energies can be several meV off.", "Spins are opposed in all of the V–V pairs at 3.89 Å and in all at 4.02 Å. The spins form alternating (111) layers, 2.3 Å apart. Only some starts reach its moments, and DFT often gives such a metal moments that the real one lacks, so this one's may not be real.", "This is the lowest state found from ten collinear starts. The list's distances and energies, per V, are from rougher runs with fewer k-points, on the structure relaxed from parallel spins. With the two compared states relaxed and with the full k-points, this state lies 14.2 meV per V below the state without moments. The order that is lowest in the list has no final run to set against this one, so the pattern of the opposed spins is in doubt. The list leaves out further states, from +0.6 up."]}}